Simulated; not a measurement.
{"formula": "Co5PtSe12", "space_group": "C2/m", "property": "Bader charges", "method": {"name": "r²SCAN+rVV10, with Bader's analysis of the density", "program": "our DFT code", "known_error": "In our tests on over 100 crystals, our DFT code's and VASP's mean charges of an element differed by 0.01 e in the median, and by about 0.3 e at most, in perchlorates, where our DFT code's match a calculation with all the electrons."}, "notes": ["Sites are numbered by element in the order of the structure's list, and are given only where an element's atoms differ by 0.05 e or more.", "A Bader charge is not an oxidation state: in a salt it's usually smaller, and in an alloy it also counts how the atoms share the space.", "Our own script averages the atoms' charges, and gives any maximum of the density on a bond between two like atoms of a non-metal or metalloid to those atoms.", "Electrons between the atoms, as in an electride, count as an atom's unless the density has a maximum there.", "The values leave out spin–orbit coupling."], "structure": {"cell": {"a": 6.029, "b": 10.443, "c": 10.877, "beta": 100.74}, "sites": [["Co", "2a", 0, 0, 0], ["Co", "4g", 0, 0.3305, 0], ["Co", "4h", 0, 0.1666, 0.5], ["Pt", "2d", 0, 0.5, 0.5], ["Se", "4i", 0.1078, 0, 0.3776], ["Se", "4i", 0.2953, 0, 0.8849], ["Se", "8j", 0.1344, 0.3247, 0.3776], ["Se", "8j", 0.2064, 0.1663, 0.1171]], "relaxed_in": "r²SCAN+rVV10", "starting_structure": "a calculated one from the Alexandria database"}, "values": {"mean_charges_e": {"Co": 0.53, "Pt": 0.11, "Se": -0.23}, "charges_of_unlike_sites_e": {"Se1": -0.19, "Se2": -0.28, "Se3": -0.19, "Se4": -0.27}, "mean_basin_volumes_Å3": {"Co": 10.1, "Pt": 17.3, "Se": 22.4}}, "ground_state": {"method": "r²SCAN+rVV10", "program": "our DFT code", "energy_above_hull_meV_per_atom": 68, "magnetic_order": "none"}, "run_times": {"this_property": ["Our DFT code, r²SCAN+rVV10 single point with Bader charges (18 atoms, 320 k-points): 55 s on 16 vCPUs (Intel Xeon)."]}}